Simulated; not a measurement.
{"title": "Infrared bands before and after a step. Dissociative adsorption, on bare monoclinic WO₃(001): MoO₂Cl₂ dissociates at its bond to Cl", "sort": "dissociative adsorption", "process": "Steps of this sort occur in chemical vapour and atomic layer deposition. These molecules and this surface are one of many combinations that were calculated for comparison, and need not be a working process.", "equation": "MoO₂Cl₂ → MoO₂Cl* + Cl*", "notation": "A star marks what is bound to the surface.", "surface": "bare monoclinic WO₃(001)", "molecules": ["MoO₂Cl₂, dichlorodioxomolybdenum"], "series": [{"series": "on several surfaces: MoO₂Cl₂ dissociates at its bond to Cl", "what_changes": "the surface", "here": "bare monoclinic WO₃(001)"}], "method": {"structures": "The slab was cut from the bulk crystal, with 4 layers of octahedra, of which the lowest 2 are held. Half of the outer W keep their upright O. Its back is bare and relaxed. The cell has r²SCAN+rVV10's own lattice constants. The crystal's relaxed lattice is up to 2.5% from the measured one (Acta Cryst. B 25, 1420), and the slab's W planes lie 3 to 4% further apart than in that relaxed crystal. A learned potential (or in a few steps a rule) proposed the step's product, and r²SCAN+rVV10 in our DFT code relaxed it and the surface before the step. Lower forms may exist. The periodic cell is 10.42 by 10.42 Å at 90°, with about 10 Å of vacuum along z. For this record each method relaxed all but the 64 held atoms again, in that same cell, by our quasi-Newton optimiser on VASP's forces, to 0.015 eV/Å unless a doubt says otherwise.", "dft": "Plane-wave PAW DFT in VASP 6.6.1, with a cutoff of 520 eV, a 2×2 mesh of k-points shifted from Γ by 0.5 and 0.5 of a step, Gaussian smearing of 0.01 eV, a dipole correction, and no spin unless a note says so. A value is r²SCAN+rVV10's unless it names another method.", "vibrations": "Each method's force constants are from central differences of its forces, at ±0.03 Å, or ±0.015 Å for an H on C, N, O, F or another H. Only the atoms whose positions are listed move: the added and the reacting groups, some other groups whose bond to H the step stretches, shortens or turns, and some of the atoms that hold them. The others are held in place, and atoms that a translation of the slab relates share their constants.", "bands": "A band gathers nearby modes with one assignment, and gives their summed intensity and their mean wavenumber, weighted by the intensities of r²SCAN+rVV10's modes. Another method's modes, and those with every moving H replaced by D, are matched by overlap, and left out where that is poor. Modes under 300 cm⁻¹ aren't given, nor the slab's own, nor most that are dark because like groups move out of phase. A band's coupling is the kinetic energy that the held neighbours would have as free masses, as a share of its own. It's stated from 4%, where the band is less sure, and the band is left out from 8%, or from 30% for a ligand's own motion. Some that are given still lie among the slab's own phonons, and would mix with them.", "assignments": "Our code makes the assignments, by each bond's share of the potential energy and the bends' kinetic energies. Shares are rough for bends, and for bonds in a ring or a bridge, so a name with a share under half is unsure too. “On” lists a group's bonded neighbours, and a dash says nothing of a bond's order. Symmetric and antisymmetric compare a bridge's bonds to like atoms, and otherwise the like bonds of the atom that is named first. A skeletal bend changes the directions of the named atom's bonds to heavy atoms. Its share is scaled down above 1100 cm⁻¹, where such motion is mostly recoil. A force constant is the Cartesian one between the bond's two atoms, along the bond, and not a valence one.", "intensities": "An intensity is the usual double-harmonic one, per mole of cells, for only the named directions of the field. The normal one is from the slope of the whole cell's dipole, so it includes the slab's screening, and is that for a field in the vacuum. The in-plane one sums both directions, from PBEsol's Born charges by perturbation theory, with no dipole correction. These are rough on so few k-points, and what their sum misses zero by is taken off the slab's own heavy atoms. "}, "known_errors": ["Against 27 measured bands of groups on oxides and nitrides, mostly as powders or films, r²SCAN+rVV10's wavenumbers (with anharmonicity for stretches of H, and otherwise harmonic) are a median 1.5% off, or 27 cm⁻¹, with 11 too high. 25 are within 6%, and the worst is 9% off. Of 24 differences of 20 cm⁻¹ or more between like bands, 19 have the right sign, and their median error is 60%. 2 more measured bands couldn't be matched with a calculated one. 1 hadn't finished, and couldn't turn the verdict. That missed our marks, which were a median of 2.5%, nine in ten within 6%, four signs in five, and differences to 50%.", "Intensities weren't checked on surfaces. In 21 measured bands of 8 small gases, r²SCAN+rVV10's are a median 18% off, and lie between 0.7 and 1.6 times the measured ones, which are themselves unsure by 10 to 20%.", "On 10 structures, letting one more shell of atoms move moved the bands above 1200 cm⁻¹ by a median of under 0.1% (at most 0.9%), and moved or split the lower ones by a median 0.7% (at most 7.4%). The former's intensities of over 10 km/mol changed by a median of under 1% (at most 87%).", "On 10 structures, a cutoff of 800 eV with finer grids (or on a metal a finer k-mesh and semicore shells) moved the bands above 1200 cm⁻¹ by a median 0.4% (at most 0.9%), and moved or split the lower ones by a median 0.2% (at most 2.1%). The former's intensities of over 10 km/mol changed by a median 3% (at most 25%).", "Wavenumbers are unscaled, and are for this one structure at rest, with its periodic images moving in phase. Overtones, Fermi resonances, line widths, temperature, other conformers and sites, and coupling to groups that are held are all left out."], "after_the_step": {"moving_atoms": "MoW₃O₃Cl₂", "modes_given": "5 of 27", "bands": [{"assignment": "Mo–O stretch of O on Mo", "at": "O131", "modes": 1, "harmonic_per_cm": {"r²SCAN+rVV10": 1034, "rev-vdW-DF2": 998, "PBEsol": 1016}, "normal_intensity_km_per_mol": {"r²SCAN+rVV10": 2.0, "rev-vdW-DF2": 2.4, "PBEsol": 3.4}, "in_plane_intensity_km_per_mol": {"PBEsol": 120}, "bond_Å": {"r²SCAN+rVV10": 1.671, "rev-vdW-DF2": 1.685, "PBEsol": 1.677}, "force_constant_eV_per_Å2": 52.3}, {"assignment": "symmetric Mo–O stretch of O on Mo and W", "at": "O130", "modes": 1, "harmonic_per_cm": {"r²SCAN+rVV10": 940, "rev-vdW-DF2": 912, "PBEsol": 923}, "normal_intensity_km_per_mol": {"r²SCAN+rVV10": 170, "rev-vdW-DF2": 150, "PBEsol": 150}, "in_plane_intensity_km_per_mol": {"PBEsol": 49}, "bond_Å": {"r²SCAN+rVV10": 1.739, "rev-vdW-DF2": 1.749, "PBEsol": 1.742}, "force_constant_eV_per_Å2": 38.2}, {"assignment": "antisymmetric Mo–O stretch of O on Mo and W", "at": "O127", "mixed_with": "W–O stretch of O on Mo and W (19%)", "coupling_percent": 6, "modes": 1, "harmonic_per_cm": {"r²SCAN+rVV10": 791, "rev-vdW-DF2": 769, "PBEsol": 780}, "normal_intensity_km_per_mol": {"r²SCAN+rVV10": 100, "rev-vdW-DF2": 98, "PBEsol": 92}, "in_plane_intensity_km_per_mol": {"PBEsol": 730}, "bond_Å": {"r²SCAN+rVV10": 1.814, "rev-vdW-DF2": 1.823, "PBEsol": 1.814}, "force_constant_eV_per_Å2": 26.3}, {"assignment": "Mo–Cl stretch of Cl on Mo", "at": "Cl133", "share_percent": 69, "mixed_with": "W–O stretch of O on Mo and W (15%)", "modes": 1, "harmonic_per_cm": {"r²SCAN+rVV10": 473, "rev-vdW-DF2": 460, "PBEsol": 468}, "normal_intensity_km_per_mol": {"r²SCAN+rVV10": 6.7, "rev-vdW-DF2": 6.2, "PBEsol": 7.2}, "in_plane_intensity_km_per_mol": {"PBEsol": 35}, "bond_Å": {"r²SCAN+rVV10": 2.23, "rev-vdW-DF2": 2.237, "PBEsol": 2.224}, "force_constant_eV_per_Å2": 18.2}, {"assignment": "W–O stretch of O on Mo and W", "at": "O127", "share_percent": 65, "mixed_with": "Mo–O stretch of O on Mo and W (19%); Mo–Cl stretch of Cl on Mo (15%)", "coupling_percent": 8, "modes": 1, "harmonic_per_cm": {"r²SCAN+rVV10": 449, "rev-vdW-DF2": 435, "PBEsol": 438}, "normal_intensity_km_per_mol": {"r²SCAN+rVV10": 32, "rev-vdW-DF2": 28, "PBEsol": 26}, "in_plane_intensity_km_per_mol": {"PBEsol": 30}, "bond_Å": {"r²SCAN+rVV10": 1.926, "rev-vdW-DF2": 1.938, "PBEsol": 1.932}, "force_constant_eV_per_Å2": 9.3}], "strongest_left_out_for_their_coupling": ["W–Cl stretch of Cl on W", "skeletal bend at Mo on Cl and three O"], "agreement": "rev-vdW-DF2's wavenumbers lie a mean 3.0% below r²SCAN+rVV10's, and it agrees on the order of 3 of 3 pairs of bands 20 to 200 cm⁻¹ apart. PBEsol's wavenumbers lie a mean 1.7% below r²SCAN+rVV10's, and it agrees on the order of 3 of 3 pairs of bands 20 to 200 cm⁻¹ apart.", "positions_Å": "W107 9.49 6.11 18.17; W110 9.31 0.86 18.28; W115 12.09 3.40 18.51; O127 11.62 3.61 20.36; Mo129 10.82 4.85 21.46; O130 9.97 5.90 20.38; O131 12.03 5.74 22.20; Cl132 9.57 1.26 20.64; Cl133 9.47 4.02 23.03"}, "notes": ["No bands were calculated before the step, where the reacting site has only bare atoms."], "run_times": ["r²SCAN+rVV10 relaxation in VASP, after a rough warm-up in PBEsol (133 atoms): 10,334 s on 32 vCPUs (AMD EPYC).", "r²SCAN+rVV10 force constants and dipole derivatives by finite differences in VASP, after a rough warm-up in PBEsol, 5 runs (133 atoms): 6,794 to 15,247 s each on 32 vCPUs (AMD EPYC, Intel Xeon).", "rev-vdW-DF2 relaxation in VASP, after a rough warm-up in PBEsol (133 atoms): 8,417 s on 32 vCPUs (Intel Xeon).", "rev-vdW-DF2 force constants and dipole derivatives by finite differences in VASP, after a rough warm-up in PBEsol, 3 runs (133 atoms): 3,822 to 14,568 s each on 32 vCPUs (AMD EPYC, Intel Xeon).", "PBEsol relaxation in VASP, after a rough warm-up in PBEsol (133 atoms): 5,651 s on 32 vCPUs (Intel Xeon).", "PBEsol force constants and dipole derivatives by finite differences in VASP, after a rough warm-up in PBEsol, 3 runs (133 atoms): 2,810 to 15,049 s each on 32 vCPUs (AMD EPYC, Intel Xeon).", "PBEsol Born charges by perturbation theory in VASP, after a rough warm-up in PBEsol (133 atoms): 5,927 s on 32 vCPUs (Intel Xeon)."]}